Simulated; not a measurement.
{"series": "dissociative adsorption, as the reaction changes (crystal: InP; face: (110); cover of the other sites: none; at two bonded surface atoms (bare In and bare P))", "what_changes": "the reaction", "about": "These values are gathered from the members' own records, and the series may have further members that aren't given here. A pair of members is compared in the methods that have both. The methods disagree on it if two put it in opposite orders, each by more than any stated margin, and it's otherwise too close to tell if one is within that margin. Signs are counted likewise. A percentage is null where the mean size is within the margin. Agreement between methods doesn't show that they're right.", "quantities": [{"quantity": "the barrier from the lowest earlier minimum on the surface to the saddle, in eV", "methods_and_checks": ["Plane-wave PAW DFT on slabs in VASP 6.6.1, with no zero-point terms. A learned potential proposed the structures, r²SCAN+rVV10 converged them, and any other method is a single point on those. This sort of step missed our check against measurements. Against 3 measured activation energies of hydrides' and HCl's sticking on Si(001) and Ge(001), with zero-point terms added and the lowest of our mechanisms for each, r²SCAN+rVV10 was off by 0.33 eV on average (98% of their mean size), and too low in each. On the same structures the error was 0.26 eV (77%) in HSE06-D3(BJ), 0.21 eV (62%) in rev-vdW-DF2, 0.19 eV (57%) in RPBE. An apparent activation energy of sticking is only a rough measure of the saddle's energy from the gas. These checks, and any counts of repeated searches, are from calculations in our DFT code, another code. On our DFT code's structures for 81 cases, VASP's barriers and energies differed from that code's by a mean 0.016 eV in r²SCAN+rVV10 (1.4% of their mean size), by 0.009 eV or less in HSE06-D3(BJ) and RPBE (under 1%), and by 0.031 eV in rev-vdW-DF2 (3%). In the 38 quickest of 64 cases that were repeated whole, r²SCAN+rVV10's values differed by a median 0.013 eV (1%). But three of those searches ended with another path or site, and had values up to fourfold, or 1.5 eV, apart. RPBE has no dispersion term, so can put a state that dispersion binds, as it does a large adsorbed molecule, far too high. The methods' agreement is therefore also counted without it."], "members": [{"member": "Al(CH₃)₃(g) → Al(CH₃)₂* + CH₃*", "note": "In its lowest product a fragment is also bonded to a further atom of the surface, and other members may have missed such a form.", "r²SCAN+rVV10": 0.47, "HSE06-D3(BJ)": 0.41, "rev-vdW-DF2": 0.42, "RPBE": 0.19}, {"member": "As(CH₃)₃(g) → As(CH₃)₂* + CH₃*", "note": "Its own record lists a doubt.", "r²SCAN+rVV10": 2.61, "HSE06-D3(BJ)": 2.74, "rev-vdW-DF2": 2.39, "RPBE": 2.51}, {"member": "AsH₂C(CH₃)₃(g) → AsHC(CH₃)₃* + H*", "r²SCAN+rVV10": 1.09, "HSE06-D3(BJ)": 1.19, "rev-vdW-DF2": 1.04, "RPBE": 0.97}, {"member": "AsH₃(g) → AsH₂* + H*", "r²SCAN+rVV10": 1.05, "HSE06-D3(BJ)": 1.12, "rev-vdW-DF2": 1.02, "RPBE": 1.04}, {"member": "Bi(CH₃)₃(g) → Bi(CH₃)₂* + CH₃*", "note": "Its reaction energy is for the product in which Bi(CH₃)₂ goes to the In atom and CH₃ to the P atom, and its other values are for a path on which Bi(CH₃)₂ goes to the P atom and CH₃ to the In atom.", "r²SCAN+rVV10": 1.31, "HSE06-D3(BJ)": 1.39, "rev-vdW-DF2": 1.25, "RPBE": 1.25}, {"member": "Ga(CH₃)₃(g) → Ga(CH₃)₂* + CH₃*", "note": "In its lowest product a fragment is also bonded to a further atom of the surface, and other members may have missed such a form. Its reaction energy is for the product in which Ga(CH₃)₂ goes to the In atom and CH₃ to the P atom, and its other values are for a path on which Ga(CH₃)₂ goes to the P atom and CH₃ to the In atom.", "r²SCAN+rVV10": 0.37, "HSE06-D3(BJ)": 0.38, "rev-vdW-DF2": 0.38, "RPBE": 0.27}, {"member": "Ga(C₂H₅)₃(g) → Ga(C₂H₅)₂* + C₂H₅*", "note": "Its own record lists a doubt.", "r²SCAN+rVV10": 0.41, "HSE06-D3(BJ)": 0.41, "rev-vdW-DF2": 0.42, "RPBE": 0.33}, {"member": "H₂O(g) → OH* + H*", "r²SCAN+rVV10": 1.42, "HSE06-D3(BJ)": 1.61, "rev-vdW-DF2": 1.27, "RPBE": 1.39}, {"member": "H₂S(g) → SH* + H*", "r²SCAN+rVV10": 0.86, "HSE06-D3(BJ)": 0.93, "rev-vdW-DF2": 0.84, "RPBE": 0.78}, {"member": "In(CH₃)₃(g) → In(CH₃)₂* + CH₃*", "note": "Other bonds changed too, so its value isn't this step's."}, {"member": "NH₂N(CH₃)₂(g) → NH₂* + N(CH₃)₂*", "note": "Its value was withheld."}, {"member": "NH₃(g) → NH₂* + H*", "r²SCAN+rVV10": 2.01, "HSE06-D3(BJ)": 2.16, "rev-vdW-DF2": 1.83, "RPBE": 1.93}, {"member": "PH₂C(CH₃)₃(g) → PHC(CH₃)₃* + H*", "r²SCAN+rVV10": 1.33, "HSE06-D3(BJ)": 1.4, "rev-vdW-DF2": 1.27, "RPBE": 1.2}, {"member": "Sb(CH₃)₃(g) → Sb(CH₃)₂* + CH₃*", "note": "Its own record lists a doubt.", "r²SCAN+rVV10": 1.92, "HSE06-D3(BJ)": 2.0, "rev-vdW-DF2": 1.78, "RPBE": 1.84}, {"member": "SbH₃(g) → SbH₂* + H*", "r²SCAN+rVV10": 0.97, "HSE06-D3(BJ)": 1.02, "rev-vdW-DF2": 0.91, "RPBE": 0.91}, {"member": "SiH₄(g) → SiH₃* + H*", "r²SCAN+rVV10": 1.21, "HSE06-D3(BJ)": 1.2, "rev-vdW-DF2": 1.21, "RPBE": 1.16}, {"member": "Si₂H₆(g) → SiH₃* + SiH₃*", "note": "No path was found."}, {"member": "Te(C₂H₅)₂(g) → TeC₂H₅* + C₂H₅*", "r²SCAN+rVV10": 1.91, "HSE06-D3(BJ)": 2.07, "rev-vdW-DF2": 1.79, "RPBE": 1.65}, {"member": "Zn(C₂H₅)₂(g) → ZnC₂H₅* + C₂H₅*", "note": "Its value was withheld."}], "agreement": {"margin": 0.03, "all methods but RPBE": {"on_each_member's_sign": {"agree": 15, "disagree": 0}, "on_each_pair's_order": {"agree": 96, "disagree": 0, "too_close_to_tell": 9}}, "all methods": {"on_each_member's_sign": {"agree": 15, "disagree": 0}, "on_each_pair's_order": {"agree": 96, "disagree": 4, "too_close_to_tell": 5}}, "HSE06-D3(BJ) against r²SCAN+rVV10": {"on_each_member's_sign": {"agree": 15, "disagree": 0}, "on_each_pair's_order": {"agree": 99, "disagree": 0, "too_close_to_tell": 6}, "mean_difference": 0.0727, "mean_absolute_difference_as_percent_of_the_mean_size": 6.5, "mean_absolute_difference_in_changes_between_members_as_percent_of_their_mean_size": 10.8}, "rev-vdW-DF2 against r²SCAN+rVV10": {"on_each_member's_sign": {"agree": 15, "disagree": 0}, "on_each_pair's_order": {"agree": 99, "disagree": 0, "too_close_to_tell": 6}, "mean_difference": -0.0747, "mean_absolute_difference_as_percent_of_the_mean_size": 6.1, "mean_absolute_difference_in_changes_between_members_as_percent_of_their_mean_size": 11.0}, "RPBE against r²SCAN+rVV10": {"on_each_member's_sign": {"agree": 15, "disagree": 0}, "on_each_pair's_order": {"agree": 100, "disagree": 3, "too_close_to_tell": 2}, "mean_difference": -0.101, "mean_absolute_difference_as_percent_of_the_mean_size": 8.0, "mean_absolute_difference_in_changes_between_members_as_percent_of_their_mean_size": 10.5}}}, {"quantity": "the largest rise on the whole way from the reactants to the products, any desorption included, in eV", "methods_and_checks": ["Plane-wave PAW DFT on slabs in VASP 6.6.1, with no zero-point terms. A learned potential proposed the structures, r²SCAN+rVV10 converged them, and any other method is a single point on those. This sort of step missed our check against measurements. Against 3 measured activation energies of hydrides' and HCl's sticking on Si(001) and Ge(001), with zero-point terms added and the lowest of our mechanisms for each, r²SCAN+rVV10 was off by 0.33 eV on average (98% of their mean size), and too low in each. On the same structures the error was 0.26 eV (77%) in HSE06-D3(BJ), 0.21 eV (62%) in rev-vdW-DF2, 0.19 eV (57%) in RPBE. An apparent activation energy of sticking is only a rough measure of the saddle's energy from the gas. These checks, and any counts of repeated searches, are from calculations in our DFT code, another code. On our DFT code's structures for 81 cases, VASP's barriers and energies differed from that code's by a mean 0.016 eV in r²SCAN+rVV10 (1.4% of their mean size), by 0.009 eV or less in HSE06-D3(BJ) and RPBE (under 1%), and by 0.031 eV in rev-vdW-DF2 (3%). In the 38 quickest of 64 cases that were repeated whole, r²SCAN+rVV10's values differed by a median 0.013 eV (1%). But three of those searches ended with another path or site, and had values up to fourfold, or 1.5 eV, apart. RPBE has no dispersion term, so can put a state that dispersion binds, as it does a large adsorbed molecule, far too high. The methods' agreement is therefore also counted without it."], "members": [{"member": "Al(CH₃)₃(g) → Al(CH₃)₂* + CH₃*", "note": "In its lowest product a fragment is also bonded to a further atom of the surface, and other members may have missed such a form.", "r²SCAN+rVV10": 0.47, "HSE06-D3(BJ)": 0.41, "rev-vdW-DF2": 0.42, "RPBE": 0.19}, {"member": "As(CH₃)₃(g) → As(CH₃)₂* + CH₃*", "note": "Its own record lists a doubt.", "r²SCAN+rVV10": 2.61, "HSE06-D3(BJ)": 2.74, "rev-vdW-DF2": 2.39, "RPBE": 2.51}, {"member": "AsH₂C(CH₃)₃(g) → AsHC(CH₃)₃* + H*", "r²SCAN+rVV10": 1.09, "HSE06-D3(BJ)": 1.19, "rev-vdW-DF2": 1.04, "RPBE": 0.97}, {"member": "AsH₃(g) → AsH₂* + H*", "r²SCAN+rVV10": 1.05, "HSE06-D3(BJ)": 1.12, "rev-vdW-DF2": 1.02, "RPBE": 1.04}, {"member": "Bi(CH₃)₃(g) → Bi(CH₃)₂* + CH₃*", "note": "Its reaction energy is for the product in which Bi(CH₃)₂ goes to the In atom and CH₃ to the P atom, and its other values are for a path on which Bi(CH₃)₂ goes to the P atom and CH₃ to the In atom.", "r²SCAN+rVV10": 1.31, "HSE06-D3(BJ)": 1.39, "rev-vdW-DF2": 1.25, "RPBE": 1.25}, {"member": "Ga(CH₃)₃(g) → Ga(CH₃)₂* + CH₃*", "note": "In its lowest product a fragment is also bonded to a further atom of the surface, and other members may have missed such a form. Its reaction energy is for the product in which Ga(CH₃)₂ goes to the In atom and CH₃ to the P atom, and its other values are for a path on which Ga(CH₃)₂ goes to the P atom and CH₃ to the In atom.", "r²SCAN+rVV10": 0.37, "HSE06-D3(BJ)": 0.38, "rev-vdW-DF2": 0.38, "RPBE": 0.27}, {"member": "Ga(C₂H₅)₃(g) → Ga(C₂H₅)₂* + C₂H₅*", "note": "Its own record lists a doubt.", "r²SCAN+rVV10": 0.42, "HSE06-D3(BJ)": 0.41, "rev-vdW-DF2": 0.42, "RPBE": 0.39}, {"member": "H₂O(g) → OH* + H*", "r²SCAN+rVV10": 1.42, "HSE06-D3(BJ)": 1.61, "rev-vdW-DF2": 1.27, "RPBE": 1.39}, {"member": "H₂S(g) → SH* + H*", "r²SCAN+rVV10": 0.86, "HSE06-D3(BJ)": 0.93, "rev-vdW-DF2": 0.84, "RPBE": 0.78}, {"member": "In(CH₃)₃(g) → In(CH₃)₂* + CH₃*", "note": "Other bonds changed too, so its value isn't this step's."}, {"member": "NH₂N(CH₃)₂(g) → NH₂* + N(CH₃)₂*", "note": "Its value was withheld."}, {"member": "NH₃(g) → NH₂* + H*", "r²SCAN+rVV10": 2.01, "HSE06-D3(BJ)": 2.16, "rev-vdW-DF2": 1.83, "RPBE": 1.93}, {"member": "PH₂C(CH₃)₃(g) → PHC(CH₃)₃* + H*", "r²SCAN+rVV10": 1.33, "HSE06-D3(BJ)": 1.4, "rev-vdW-DF2": 1.27, "RPBE": 1.2}, {"member": "Sb(CH₃)₃(g) → Sb(CH₃)₂* + CH₃*", "note": "Its own record lists a doubt.", "r²SCAN+rVV10": 1.92, "HSE06-D3(BJ)": 2.0, "rev-vdW-DF2": 1.78, "RPBE": 1.84}, {"member": "SbH₃(g) → SbH₂* + H*", "r²SCAN+rVV10": 0.97, "HSE06-D3(BJ)": 1.02, "rev-vdW-DF2": 0.91, "RPBE": 0.91}, {"member": "SiH₄(g) → SiH₃* + H*", "r²SCAN+rVV10": 1.21, "HSE06-D3(BJ)": 1.2, "rev-vdW-DF2": 1.21, "RPBE": 1.26}, {"member": "Si₂H₆(g) → SiH₃* + SiH₃*", "note": "No path was found."}, {"member": "Te(C₂H₅)₂(g) → TeC₂H₅* + C₂H₅*", "r²SCAN+rVV10": 1.91, "HSE06-D3(BJ)": 2.07, "rev-vdW-DF2": 1.79, "RPBE": 1.65}, {"member": "Zn(C₂H₅)₂(g) → ZnC₂H₅* + C₂H₅*", "note": "Its value was withheld."}], "agreement": {"margin": 0.03, "all methods but RPBE": {"on_each_member's_sign": {"agree": 15, "disagree": 0}, "on_each_pair's_order": {"agree": 96, "disagree": 0, "too_close_to_tell": 9}}, "all methods": {"on_each_member's_sign": {"agree": 15, "disagree": 0}, "on_each_pair's_order": {"agree": 94, "disagree": 5, "too_close_to_tell": 6}}, "HSE06-D3(BJ) against r²SCAN+rVV10": {"on_each_member's_sign": {"agree": 15, "disagree": 0}, "on_each_pair's_order": {"agree": 99, "disagree": 0, "too_close_to_tell": 6}, "mean_difference": 0.072, "mean_absolute_difference_as_percent_of_the_mean_size": 6.5, "mean_absolute_difference_in_changes_between_members_as_percent_of_their_mean_size": 10.9}, "rev-vdW-DF2 against r²SCAN+rVV10": {"on_each_member's_sign": {"agree": 15, "disagree": 0}, "on_each_pair's_order": {"agree": 99, "disagree": 0, "too_close_to_tell": 6}, "mean_difference": -0.0753, "mean_absolute_difference_as_percent_of_the_mean_size": 6.1, "mean_absolute_difference_in_changes_between_members_as_percent_of_their_mean_size": 10.9}, "RPBE against r²SCAN+rVV10": {"on_each_member's_sign": {"agree": 15, "disagree": 0}, "on_each_pair's_order": {"agree": 98, "disagree": 4, "too_close_to_tell": 3}, "mean_difference": -0.0913, "mean_absolute_difference_as_percent_of_the_mean_size": 7.8, "mean_absolute_difference_in_changes_between_members_as_percent_of_their_mean_size": 12.6}}}, {"quantity": "the saddle's energy from the gas, in eV", "methods_and_checks": ["Plane-wave PAW DFT on slabs in VASP 6.6.1, with no zero-point terms. A learned potential proposed the structures, r²SCAN+rVV10 converged them, and any other method is a single point on those. This sort of step missed our check against measurements. Against 3 measured activation energies of hydrides' and HCl's sticking on Si(001) and Ge(001), with zero-point terms added and the lowest of our mechanisms for each, r²SCAN+rVV10 was off by 0.33 eV on average (98% of their mean size), and too low in each. On the same structures the error was 0.26 eV (77%) in HSE06-D3(BJ), 0.21 eV (62%) in rev-vdW-DF2, 0.19 eV (57%) in RPBE. An apparent activation energy of sticking is only a rough measure of the saddle's energy from the gas. These checks, and any counts of repeated searches, are from calculations in our DFT code, another code. On our DFT code's structures for 81 cases, VASP's barriers and energies differed from that code's by a mean 0.016 eV in r²SCAN+rVV10 (1.4% of their mean size), by 0.009 eV or less in HSE06-D3(BJ) and RPBE (under 1%), and by 0.031 eV in rev-vdW-DF2 (3%). In the 38 quickest of 64 cases that were repeated whole, r²SCAN+rVV10's values differed by a median 0.013 eV (1%). But three of those searches ended with another path or site, and had values up to fourfold, or 1.5 eV, apart. RPBE has no dispersion term, so can put a state that dispersion binds, as it does a large adsorbed molecule, far too high. The methods' agreement is therefore also counted without it."], "members": [{"member": "Al(CH₃)₃(g) → Al(CH₃)₂* + CH₃*", "note": "In its lowest product a fragment is also bonded to a further atom of the surface, and other members may have missed such a form.", "r²SCAN+rVV10": -0.99, "HSE06-D3(BJ)": -1.15, "rev-vdW-DF2": -0.81, "RPBE": -0.01}, {"member": "As(CH₃)₃(g) → As(CH₃)₂* + CH₃*", "note": "Its own record lists a doubt.", "r²SCAN+rVV10": 1.43, "HSE06-D3(BJ)": 1.37, "rev-vdW-DF2": 1.39, "RPBE": 2.25}, {"member": "AsH₂C(CH₃)₃(g) → AsHC(CH₃)₃* + H*", "r²SCAN+rVV10": 0.08, "HSE06-D3(BJ)": -0.04, "rev-vdW-DF2": 0.17, "RPBE": 0.85}, {"member": "AsH₃(g) → AsH₂* + H*", "r²SCAN+rVV10": 0.41, "HSE06-D3(BJ)": 0.32, "rev-vdW-DF2": 0.49, "RPBE": 0.94}, {"member": "Bi(CH₃)₃(g) → Bi(CH₃)₂* + CH₃*", "note": "Its reaction energy is for the product in which Bi(CH₃)₂ goes to the In atom and CH₃ to the P atom, and its other values are for a path on which Bi(CH₃)₂ goes to the P atom and CH₃ to the In atom.", "r²SCAN+rVV10": 0.41, "HSE06-D3(BJ)": 0.23, "rev-vdW-DF2": 0.47, "RPBE": 1.26}, {"member": "Ga(CH₃)₃(g) → Ga(CH₃)₂* + CH₃*", "note": "In its lowest product a fragment is also bonded to a further atom of the surface, and other members may have missed such a form. Its reaction energy is for the product in which Ga(CH₃)₂ goes to the In atom and CH₃ to the P atom, and its other values are for a path on which Ga(CH₃)₂ goes to the P atom and CH₃ to the In atom.", "r²SCAN+rVV10": -0.88, "HSE06-D3(BJ)": -0.97, "rev-vdW-DF2": -0.65, "RPBE": 0.28}, {"member": "Ga(C₂H₅)₃(g) → Ga(C₂H₅)₂* + C₂H₅*", "note": "Its own record lists a doubt.", "r²SCAN+rVV10": -1.15, "HSE06-D3(BJ)": -1.28, "rev-vdW-DF2": -0.91, "RPBE": 0.39}, {"member": "H₂O(g) → OH* + H*", "r²SCAN+rVV10": 0.43, "HSE06-D3(BJ)": 0.68, "rev-vdW-DF2": 0.42, "RPBE": 0.9}, {"member": "H₂S(g) → SH* + H*", "r²SCAN+rVV10": -0.03, "HSE06-D3(BJ)": -0.04, "rev-vdW-DF2": 0.02, "RPBE": 0.46}, {"member": "In(CH₃)₃(g) → In(CH₃)₂* + CH₃*", "note": "Its own record lists a doubt. A deeper minimum, in which a bond had already parted, isn't counted. In its lowest product a fragment is also bonded to a further atom of the surface, and other members may have missed such a form. Its reaction energy is for the product in which In(CH₃)₂ goes to the In atom and CH₃ to the P atom, and its other values are for a path on which In(CH₃)₂ goes to the P atom and CH₃ to the In atom.", "r²SCAN+rVV10": -0.95, "HSE06-D3(BJ)": -1.04, "rev-vdW-DF2": -0.69, "RPBE": 0.29}, {"member": "NH₂N(CH₃)₂(g) → NH₂* + N(CH₃)₂*", "note": "Its value was withheld."}, {"member": "NH₃(g) → NH₂* + H*", "r²SCAN+rVV10": 0.74, "HSE06-D3(BJ)": 0.89, "rev-vdW-DF2": 0.71, "RPBE": 1.22}, {"member": "PH₂C(CH₃)₃(g) → PHC(CH₃)₃* + H*", "r²SCAN+rVV10": 0.16, "HSE06-D3(BJ)": 0.04, "rev-vdW-DF2": 0.23, "RPBE": 0.93}, {"member": "Sb(CH₃)₃(g) → Sb(CH₃)₂* + CH₃*", "note": "Its own record lists a doubt.", "r²SCAN+rVV10": 0.81, "HSE06-D3(BJ)": 0.64, "rev-vdW-DF2": 0.8, "RPBE": 1.63}, {"member": "SbH₃(g) → SbH₂* + H*", "r²SCAN+rVV10": 0.3, "HSE06-D3(BJ)": 0.15, "rev-vdW-DF2": 0.33, "RPBE": 0.84}, {"member": "SiH₄(g) → SiH₃* + H*", "r²SCAN+rVV10": 0.85, "HSE06-D3(BJ)": 0.75, "rev-vdW-DF2": 0.88, "RPBE": 1.26}, {"member": "Si₂H₆(g) → SiH₃* + SiH₃*", "note": "No path was found."}, {"member": "Te(C₂H₅)₂(g) → TeC₂H₅* + C₂H₅*", "r²SCAN+rVV10": 0.46, "HSE06-D3(BJ)": 0.39, "rev-vdW-DF2": 0.42, "RPBE": 1.38}, {"member": "Zn(C₂H₅)₂(g) → ZnC₂H₅* + C₂H₅*", "note": "Its value was withheld."}], "agreement": {"margin": 0.03, "all methods but RPBE": {"on_each_member's_sign": {"agree": 14, "disagree": 1, "too_close_to_tell": 1}, "on_each_pair's_order": {"agree": 110, "disagree": 7, "too_close_to_tell": 3}}, "all methods": {"on_each_member's_sign": {"agree": 10, "disagree": 5, "too_close_to_tell": 1}, "on_each_pair's_order": {"agree": 97, "disagree": 17, "too_close_to_tell": 6}}, "HSE06-D3(BJ) against r²SCAN+rVV10": {"on_each_member's_sign": {"agree": 14, "disagree": 1, "too_close_to_tell": 1}, "on_each_pair's_order": {"agree": 112, "disagree": 3, "too_close_to_tell": 5}, "mean_difference": -0.0712, "mean_absolute_difference_as_percent_of_the_mean_size": 19.2, "mean_absolute_difference_in_changes_between_members_as_percent_of_their_mean_size": 13.4}, "rev-vdW-DF2 against r²SCAN+rVV10": {"on_each_member's_sign": {"agree": 15, "disagree": 0, "too_close_to_tell": 1}, "on_each_pair's_order": {"agree": 114, "disagree": 2, "too_close_to_tell": 4}, "mean_difference": 0.0744, "mean_absolute_difference_as_percent_of_the_mean_size": 14.4, "mean_absolute_difference_in_changes_between_members_as_percent_of_their_mean_size": 13.4}, "RPBE against r²SCAN+rVV10": {"on_each_member's_sign": {"agree": 11, "disagree": 3, "too_close_to_tell": 2}, "on_each_pair's_order": {"agree": 103, "disagree": 8, "too_close_to_tell": 9}, "mean_difference": 0.799, "mean_absolute_difference_as_percent_of_the_mean_size": 126.9, "mean_absolute_difference_in_changes_between_members_as_percent_of_their_mean_size": 42.2}}}, {"quantity": "the adsorption energy, in eV", "methods_and_checks": ["Plane-wave PAW DFT on slabs in VASP 6.6.1, with no zero-point terms. A learned potential proposed the structures, r²SCAN+rVV10 converged them, and any other method is a single point on those. This sort of step missed our check against measurements. Against 3 measured activation energies of hydrides' and HCl's sticking on Si(001) and Ge(001), with zero-point terms added and the lowest of our mechanisms for each, r²SCAN+rVV10 was off by 0.33 eV on average (98% of their mean size), and too low in each. On the same structures the error was 0.26 eV (77%) in HSE06-D3(BJ), 0.21 eV (62%) in rev-vdW-DF2, 0.19 eV (57%) in RPBE. An apparent activation energy of sticking is only a rough measure of the saddle's energy from the gas. These checks, and any counts of repeated searches, are from calculations in our DFT code, another code. On our DFT code's structures for 81 cases, VASP's barriers and energies differed from that code's by a mean 0.016 eV in r²SCAN+rVV10 (1.4% of their mean size), by 0.009 eV or less in HSE06-D3(BJ) and RPBE (under 1%), and by 0.031 eV in rev-vdW-DF2 (3%). In the 38 quickest of 64 cases that were repeated whole, r²SCAN+rVV10's values differed by a median 0.013 eV (1%). But three of those searches ended with another path or site, and had values up to fourfold, or 1.5 eV, apart. RPBE has no dispersion term, so can put a state that dispersion binds, as it does a large adsorbed molecule, far too high. The methods' agreement is therefore also counted without it."], "members": [{"member": "Al(CH₃)₃(g) → Al(CH₃)₂* + CH₃*", "note": "In its lowest product a fragment is also bonded to a further atom of the surface, and other members may have missed such a form.", "r²SCAN+rVV10": -1.45, "HSE06-D3(BJ)": -1.57, "rev-vdW-DF2": -1.23, "RPBE": -0.21}, {"member": "As(CH₃)₃(g) → As(CH₃)₂* + CH₃*", "note": "Its own record lists a doubt.", "r²SCAN+rVV10": -1.17, "HSE06-D3(BJ)": -1.38, "rev-vdW-DF2": -1.0, "RPBE": -0.26}, {"member": "AsH₂C(CH₃)₃(g) → AsHC(CH₃)₃* + H*", "r²SCAN+rVV10": -1.01, "HSE06-D3(BJ)": -1.23, "rev-vdW-DF2": -0.86, "RPBE": -0.12}, {"member": "AsH₃(g) → AsH₂* + H*", "r²SCAN+rVV10": -0.64, "HSE06-D3(BJ)": -0.8, "rev-vdW-DF2": -0.53, "RPBE": -0.1}, {"member": "Bi(CH₃)₃(g) → Bi(CH₃)₂* + CH₃*", "note": "Its reaction energy is for the product in which Bi(CH₃)₂ goes to the In atom and CH₃ to the P atom, and its other values are for a path on which Bi(CH₃)₂ goes to the P atom and CH₃ to the In atom.", "r²SCAN+rVV10": -0.9, "HSE06-D3(BJ)": -1.15, "rev-vdW-DF2": -0.78, "RPBE": 0.01}, {"member": "Ga(CH₃)₃(g) → Ga(CH₃)₂* + CH₃*", "note": "In its lowest product a fragment is also bonded to a further atom of the surface, and other members may have missed such a form. Its reaction energy is for the product in which Ga(CH₃)₂ goes to the In atom and CH₃ to the P atom, and its other values are for a path on which Ga(CH₃)₂ goes to the P atom and CH₃ to the In atom.", "r²SCAN+rVV10": -1.25, "HSE06-D3(BJ)": -1.35, "rev-vdW-DF2": -1.03, "RPBE": 0.0}, {"member": "Ga(C₂H₅)₃(g) → Ga(C₂H₅)₂* + C₂H₅*", "note": "Its own record lists a doubt.", "r²SCAN+rVV10": -1.56, "HSE06-D3(BJ)": -1.69, "rev-vdW-DF2": -1.34, "RPBE": 0.06}, {"member": "H₂O(g) → OH* + H*", "r²SCAN+rVV10": -0.99, "HSE06-D3(BJ)": -0.92, "rev-vdW-DF2": -0.85, "RPBE": -0.49}, {"member": "H₂S(g) → SH* + H*", "r²SCAN+rVV10": -0.89, "HSE06-D3(BJ)": -0.97, "rev-vdW-DF2": -0.81, "RPBE": -0.32}, {"member": "In(CH₃)₃(g) → In(CH₃)₂* + CH₃*", "note": "Its own record lists a doubt. A deeper minimum, in which a bond had already parted, isn't counted. In its lowest product a fragment is also bonded to a further atom of the surface, and other members may have missed such a form. Its reaction energy is for the product in which In(CH₃)₂ goes to the In atom and CH₃ to the P atom, and its other values are for a path on which In(CH₃)₂ goes to the P atom and CH₃ to the In atom.", "r²SCAN+rVV10": -1.41, "HSE06-D3(BJ)": -1.51, "rev-vdW-DF2": -1.16, "RPBE": -0.07}, {"member": "NH₂N(CH₃)₂(g) → NH₂* + N(CH₃)₂*", "note": "Its reaction energy is for the product in which NH₂ goes to the In atom and N(CH₃)₂ to the P atom, and its other values are for a path on which NH₂ goes to the P atom and N(CH₃)₂ to the In atom.", "r²SCAN+rVV10": -1.41, "HSE06-D3(BJ)": -1.43, "rev-vdW-DF2": -1.25, "RPBE": -0.56}, {"member": "NH₃(g) → NH₂* + H*", "r²SCAN+rVV10": -1.26, "HSE06-D3(BJ)": -1.26, "rev-vdW-DF2": -1.12, "RPBE": -0.71}, {"member": "PH₂C(CH₃)₃(g) → PHC(CH₃)₃* + H*", "r²SCAN+rVV10": -1.17, "HSE06-D3(BJ)": -1.35, "rev-vdW-DF2": -1.04, "RPBE": -0.27}, {"member": "Sb(CH₃)₃(g) → Sb(CH₃)₂* + CH₃*", "note": "Its own record lists a doubt.", "r²SCAN+rVV10": -1.11, "HSE06-D3(BJ)": -1.36, "rev-vdW-DF2": -0.98, "RPBE": -0.21}, {"member": "SbH₃(g) → SbH₂* + H*", "r²SCAN+rVV10": -0.66, "HSE06-D3(BJ)": -0.86, "rev-vdW-DF2": -0.58, "RPBE": -0.07}, {"member": "SiH₄(g) → SiH₃* + H*", "r²SCAN+rVV10": -0.36, "HSE06-D3(BJ)": -0.45, "rev-vdW-DF2": -0.33, "RPBE": 0.1}, {"member": "Si₂H₆(g) → SiH₃* + SiH₃*", "r²SCAN+rVV10": -0.63, "HSE06-D3(BJ)": -0.81, "rev-vdW-DF2": -0.58, "RPBE": 0.2}, {"member": "Te(C₂H₅)₂(g) → TeC₂H₅* + C₂H₅*", "r²SCAN+rVV10": -1.45, "HSE06-D3(BJ)": -1.69, "rev-vdW-DF2": -1.37, "RPBE": -0.27}, {"member": "Zn(C₂H₅)₂(g) → ZnC₂H₅* + C₂H₅*", "note": "Its own record lists a doubt.", "r²SCAN+rVV10": -1.05, "HSE06-D3(BJ)": -1.16, "rev-vdW-DF2": -0.8, "RPBE": 0.32}], "agreement": {"margin": 0.03, "all methods but RPBE": {"on_each_member's_sign": {"agree": 19, "disagree": 0}, "on_each_pair's_order": {"agree": 145, "disagree": 9, "too_close_to_tell": 17}}, "all methods": {"on_each_member's_sign": {"agree": 13, "disagree": 4, "too_close_to_tell": 2}, "on_each_pair's_order": {"agree": 88, "disagree": 69, "too_close_to_tell": 14}}, "HSE06-D3(BJ) against r²SCAN+rVV10": {"on_each_member's_sign": {"agree": 19, "disagree": 0}, "on_each_pair's_order": {"agree": 148, "disagree": 6, "too_close_to_tell": 17}, "mean_difference": -0.135, "mean_absolute_difference_as_percent_of_the_mean_size": 13.3, "mean_absolute_difference_in_changes_between_members_as_percent_of_their_mean_size": 26.5}, "rev-vdW-DF2 against r²SCAN+rVV10": {"on_each_member's_sign": {"agree": 19, "disagree": 0}, "on_each_pair's_order": {"agree": 153, "disagree": 2, "too_close_to_tell": 16}, "mean_difference": 0.144, "mean_absolute_difference_as_percent_of_the_mean_size": 13.4, "mean_absolute_difference_in_changes_between_members_as_percent_of_their_mean_size": 19.9}, "RPBE against r²SCAN+rVV10": {"on_each_member's_sign": {"agree": 13, "disagree": 4, "too_close_to_tell": 2}, "on_each_pair's_order": {"agree": 96, "disagree": 59, "too_close_to_tell": 16}, "mean_difference": 0.916, "mean_absolute_difference_as_percent_of_the_mean_size": 85.4, "mean_absolute_difference_in_changes_between_members_as_percent_of_their_mean_size": 101.5}}}, {"quantity": "the reaction energy, in eV", "methods_and_checks": ["Plane-wave PAW DFT on slabs in VASP 6.6.1, with no zero-point terms. A learned potential proposed the structures, r²SCAN+rVV10 converged them, and any other method is a single point on those. This sort of step missed our check against measurements. Against 3 measured activation energies of hydrides' and HCl's sticking on Si(001) and Ge(001), with zero-point terms added and the lowest of our mechanisms for each, r²SCAN+rVV10 was off by 0.33 eV on average (98% of their mean size), and too low in each. On the same structures the error was 0.26 eV (77%) in HSE06-D3(BJ), 0.21 eV (62%) in rev-vdW-DF2, 0.19 eV (57%) in RPBE. An apparent activation energy of sticking is only a rough measure of the saddle's energy from the gas. These checks, and any counts of repeated searches, are from calculations in our DFT code, another code. On our DFT code's structures for 81 cases, VASP's barriers and energies differed from that code's by a mean 0.016 eV in r²SCAN+rVV10 (1.4% of their mean size), by 0.009 eV or less in HSE06-D3(BJ) and RPBE (under 1%), and by 0.031 eV in rev-vdW-DF2 (3%). In the 38 quickest of 64 cases that were repeated whole, r²SCAN+rVV10's values differed by a median 0.013 eV (1%). But three of those searches ended with another path or site, and had values up to fourfold, or 1.5 eV, apart. RPBE has no dispersion term, so can put a state that dispersion binds, as it does a large adsorbed molecule, far too high. The methods' agreement is therefore also counted without it."], "members": [{"member": "Al(CH₃)₃(g) → Al(CH₃)₂* + CH₃*", "note": "In its lowest product a fragment is also bonded to a further atom of the surface, and other members may have missed such a form.", "r²SCAN+rVV10": -1.42, "HSE06-D3(BJ)": -1.59, "rev-vdW-DF2": -1.24, "RPBE": -0.36}, {"member": "As(CH₃)₃(g) → As(CH₃)₂* + CH₃*", "note": "Its own record lists a doubt.", "r²SCAN+rVV10": -1.06, "HSE06-D3(BJ)": -1.3, "rev-vdW-DF2": -0.94, "RPBE": -0.01}, {"member": "AsH₂C(CH₃)₃(g) → AsHC(CH₃)₃* + H*", "r²SCAN+rVV10": -1.14, "HSE06-D3(BJ)": -1.35, "rev-vdW-DF2": -1.03, "RPBE": -0.26}, {"member": "AsH₃(g) → AsH₂* + H*", "r²SCAN+rVV10": -1.02, "HSE06-D3(BJ)": -1.19, "rev-vdW-DF2": -0.91, "RPBE": -0.46}, {"member": "Bi(CH₃)₃(g) → Bi(CH₃)₂* + CH₃*", "note": "Its reaction energy is for the product in which Bi(CH₃)₂ goes to the In atom and CH₃ to the P atom, and its other values are for a path on which Bi(CH₃)₂ goes to the P atom and CH₃ to the In atom.", "r²SCAN+rVV10": -1.55, "HSE06-D3(BJ)": -1.86, "rev-vdW-DF2": -1.46, "RPBE": -0.45}, {"member": "Ga(CH₃)₃(g) → Ga(CH₃)₂* + CH₃*", "note": "In its lowest product a fragment is also bonded to a further atom of the surface, and other members may have missed such a form. Its reaction energy is for the product in which Ga(CH₃)₂ goes to the In atom and CH₃ to the P atom, and its other values are for a path on which Ga(CH₃)₂ goes to the P atom and CH₃ to the In atom.", "r²SCAN+rVV10": -1.4, "HSE06-D3(BJ)": -1.54, "rev-vdW-DF2": -1.33, "RPBE": -0.28}, {"member": "Ga(C₂H₅)₃(g) → Ga(C₂H₅)₂* + C₂H₅*", "note": "Its own record lists a doubt. In RPBE another of its products lies lower.", "r²SCAN+rVV10": -1.65, "HSE06-D3(BJ)": -1.87, "rev-vdW-DF2": -1.45, "RPBE": -0.1}, {"member": "H₂O(g) → OH* + H*", "r²SCAN+rVV10": -0.47, "HSE06-D3(BJ)": -0.39, "rev-vdW-DF2": -0.36, "RPBE": -0.06}, {"member": "H₂S(g) → SH* + H*", "r²SCAN+rVV10": -1.16, "HSE06-D3(BJ)": -1.25, "rev-vdW-DF2": -1.04, "RPBE": -0.6}, {"member": "In(CH₃)₃(g) → In(CH₃)₂* + CH₃*", "note": "Its own record lists a doubt. A deeper minimum, in which a bond had already parted, isn't counted. In its lowest product a fragment is also bonded to a further atom of the surface, and other members may have missed such a form. Its reaction energy is for the product in which In(CH₃)₂ goes to the In atom and CH₃ to the P atom, and its other values are for a path on which In(CH₃)₂ goes to the P atom and CH₃ to the In atom.", "r²SCAN+rVV10": -1.93, "HSE06-D3(BJ)": -2.1, "rev-vdW-DF2": -1.78, "RPBE": -0.67}, {"member": "NH₂N(CH₃)₂(g) → NH₂* + N(CH₃)₂*", "note": "Its reaction energy is for the product in which NH₂ goes to the In atom and N(CH₃)₂ to the P atom, and its other values are for a path on which NH₂ goes to the P atom and N(CH₃)₂ to the In atom.", "r²SCAN+rVV10": -1.57, "HSE06-D3(BJ)": -1.6, "rev-vdW-DF2": -1.42, "RPBE": -0.63}, {"member": "NH₃(g) → NH₂* + H*", "r²SCAN+rVV10": -0.16, "HSE06-D3(BJ)": -0.15, "rev-vdW-DF2": -0.07, "RPBE": 0.29}, {"member": "PH₂C(CH₃)₃(g) → PHC(CH₃)₃* + H*", "r²SCAN+rVV10": -0.89, "HSE06-D3(BJ)": -1.08, "rev-vdW-DF2": -0.81, "RPBE": -0.04}, {"member": "Sb(CH₃)₃(g) → Sb(CH₃)₂* + CH₃*", "note": "Its own record lists a doubt.", "r²SCAN+rVV10": -1.33, "HSE06-D3(BJ)": -1.65, "rev-vdW-DF2": -1.23, "RPBE": -0.25}, {"member": "SbH₃(g) → SbH₂* + H*", "r²SCAN+rVV10": -1.29, "HSE06-D3(BJ)": -1.53, "rev-vdW-DF2": -1.21, "RPBE": -0.7}, {"member": "SiH₄(g) → SiH₃* + H*", "r²SCAN+rVV10": -0.74, "HSE06-D3(BJ)": -0.89, "rev-vdW-DF2": -0.64, "RPBE": -0.08}, {"member": "Si₂H₆(g) → SiH₃* + SiH₃*", "r²SCAN+rVV10": -1.21, "HSE06-D3(BJ)": -1.46, "rev-vdW-DF2": -1.13, "RPBE": -0.33}, {"member": "Te(C₂H₅)₂(g) → TeC₂H₅* + C₂H₅*", "r²SCAN+rVV10": -1.91, "HSE06-D3(BJ)": -2.22, "rev-vdW-DF2": -1.78, "RPBE": -0.54}, {"member": "Zn(C₂H₅)₂(g) → ZnC₂H₅* + C₂H₅*", "note": "Its own record lists a doubt.", "r²SCAN+rVV10": -1.56, "HSE06-D3(BJ)": -1.72, "rev-vdW-DF2": -1.33, "RPBE": -0.36}], "agreement": {"margin": 0.03, "all methods but RPBE": {"on_each_member's_sign": {"agree": 19, "disagree": 0}, "on_each_pair's_order": {"agree": 153, "disagree": 6, "too_close_to_tell": 12}}, "all methods": {"on_each_member's_sign": {"agree": 17, "disagree": 1, "too_close_to_tell": 1}, "on_each_pair's_order": {"agree": 109, "disagree": 47, "too_close_to_tell": 15}}, "HSE06-D3(BJ) against r²SCAN+rVV10": {"on_each_member's_sign": {"agree": 19, "disagree": 0}, "on_each_pair's_order": {"agree": 158, "disagree": 4, "too_close_to_tell": 9}, "mean_difference": -0.173, "mean_absolute_difference_as_percent_of_the_mean_size": 14.7, "mean_absolute_difference_in_changes_between_members_as_percent_of_their_mean_size": 23.2}, "rev-vdW-DF2 against r²SCAN+rVV10": {"on_each_member's_sign": {"agree": 19, "disagree": 0}, "on_each_pair's_order": {"agree": 158, "disagree": 0, "too_close_to_tell": 13}, "mean_difference": 0.121, "mean_absolute_difference_as_percent_of_the_mean_size": 9.8, "mean_absolute_difference_in_changes_between_members_as_percent_of_their_mean_size": 9.3}, "RPBE against r²SCAN+rVV10": {"on_each_member's_sign": {"agree": 17, "disagree": 1, "too_close_to_tell": 1}, "on_each_pair's_order": {"agree": 114, "disagree": 38, "too_close_to_tell": 19}, "mean_difference": 0.925, "mean_absolute_difference_as_percent_of_the_mean_size": 74.9, "mean_absolute_difference_in_changes_between_members_as_percent_of_their_mean_size": 72.7}}}]}